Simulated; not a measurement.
{"formula": "LiCuVO4", "space_group": "Imma", "property": "band gap and magnetic moments under pressure", "method": {"name": "r²SCAN, from cells of slightly less and more volume with the shape and atoms relaxed, at 0 K", "program": "dft", "known_error": "In our tests of r²SCAN on nine mostly stiff crystals without moments, the gap's dE/d ln V was on average 1.0 eV from the measured one and its dE/dP 7 meV per GPa, though a soft crystal's error per GPa can be many times that, and those tests say nothing of a magnet's slopes."}, "notes": ["The remaining notes are on the crystal's structure and ground state.", "r²SCAN can choose the wrong magnetic order, or give one to a crystal that really has none."], "caution": "The crystal's structure or ground state is in some doubt; see the notes after the results.", "structure": {"cell": {"a": 5.739, "b": 5.638, "c": 8.763}, "sites": [["Li", "4a", 0, 0, 0], ["Cu", "4c", 0.25, 0.25, 0.25], ["V", "4e", 0, 0.25, 0.6336], ["O", "8h", 0, 0.0134, 0.251], ["O", "8i", 0.2363, 0.25, 0.5231]], "relaxed_in": "r²SCAN", "starting_structure": "a calculated one from the Materials Project"}, "values": {"gap_slope_with_pressure_meV_per_GPa": -63.3, "gap_slope_with_log_volume_eV": 5.79, "least_direct_gap_slope_with_log_volume_eV": 5.04, "log_moment_slope_with_log_volume": 0.05, "hydrostatic_bulk_modulus_GPa": 91.5}, "ground_state": {"method": "r²SCAN", "program": "dft", "energy_above_hull_meV_per_atom": 5, "band_gap_eV": 1.08, "magnetic_order": "antiferromagnetic"}, "notes_on_the_results": {"notes": ["With 2% less and more volume (steps of 0.02 in ln V), and the shape and atoms relaxed, in the same magnetic order, the pressure changes by +2.01 and −1.65 GPa, which is a bulk modulus of 91.5 GPa. Each 1% of volume changes a by 0.13%, b by 0.08% and c by 0.80%.", "The r²SCAN gap changes by −118 meV when squeezed and by +113 meV when stretched, so dE/d ln V is 5.79 eV and dE/dP is −63.3 meV per GPa.", "The least direct gap changes by −104 meV when squeezed and by +98 meV when stretched, so its dE/d ln V is 5.04 eV and its dE/dP is −55.1 meV per GPa.", "The integral of the spin density's size, which is 0.14 μB per atom, changes by −0.09% when squeezed and by +0.10% when stretched, so d ln m/d ln V is 0.05.", "The remaining notes are on the crystal's structure and ground state.", "The crystal's relaxation moved far from the starting structure.", "Learned potentials relaxed some other structures of this formula and put them higher, and DFT didn't calculate them, so one may still be lower.", "Without a U, the gap in r²SCAN of a compound with moments on an open d shell can be several times too narrow."]}, "run_times": {"this_property": ["r²SCAN relaxation in a fixed cell, 9 runs (28 atoms, 160 k-points, spin-polarised): from 43 s (2 steps) to 2.1 min (5 steps) on 16 vCPUs, summing to 9.9 min.", "r²SCAN single point with band energies, 3 runs (28 atoms, 160 k-points, bands at 40 k-points, spin-polarised): 31 to 39 s each on 16 vCPUs (AMD EPYC), summing to 1.8 min.", "Together these used 3.1 vCPU-hours."]}}